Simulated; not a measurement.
{"formula": "Bi3CmRu4O14", "space_group": "R-3m", "property": "electric field gradients and quadrupole couplings", "method": {"name": "r²SCAN", "program": "dft", "known_error": "In our tests on 74 crystals, none a known magnet or with a U, 83 quadrupole couplings lay typically 10% from the measured ones, but small ones can be far off, and in four salts with nearly degenerate d orbitals Fe's Mössbauer splittings were mostly 1.6 to 3 times too large."}, "notes": ["The gradients are for atoms at rest. Vzz is the tensor's principal value of largest size. A coupling is the size of eQVzz/h, for the isotope's tabulated quadrupole moment Q (Stone, IAEA, INDC(NDS)-0833, 2021, and for Bi arXiv:2503.19488). A site's number counts its element's sites in the structure's order. The gradients are calculated with harder PAW data than usual, which can change the gradients at elements other than Bi by about a tenth.", "Spin–orbit coupling is left out, which can move the gradients at and beside Bi and Cm. In our tests it moved some heavy elements' by next to nothing, and Bi's in Bi₂Se₃ by over half.", "The remaining notes are on the crystal's structure and ground state.", "Nearly all the compounds of Cm from which the hull is built are copies of like elements' compounds, so a missing competing phase is likelier than usual.", "Without a U, r²SCAN can turn an insulating oxide or halide with moments into a metal.", "The magnetic orders were compared without spin–orbit coupling, which is strong on Ru, and can change which is lowest.", "r²SCAN can give a metal moments that are too large, or that the real one lacks, and can choose the wrong order."], "caution": "Some of these results are doubtful; see the notes after them.", "values": {"sites": {"Bi": {"Vzz_1e21_V_per_m2": -11.8, "asymmetry": 0.78, "Vzz_axis": "towards a neighbouring O", "isotope": "209Bi", "quadrupole_coupling_size_MHz": 121, "highest_NQR_line_MHz": 19.1}, "Cm": {"Vzz_1e21_V_per_m2": null}, "Ru1": {"Vzz_1e21_V_per_m2": -8.18, "asymmetry": 0.27, "isotope": "101Ru", "quadrupole_coupling_size_MHz": 91.0, "highest_NQR_line_MHz": 26.9}, "Ru2": {"Vzz_1e21_V_per_m2": -11.3, "asymmetry": 0.0, "isotope": "101Ru", "quadrupole_coupling_size_MHz": 126, "highest_NQR_line_MHz": 37.7}, "O1": {"Vzz_1e21_V_per_m2": -2.86, "asymmetry": 0.06, "isotope": "17O", "quadrupole_coupling_size_MHz": 1.77, "highest_NQR_line_MHz": 0.53}, "O2": {"Vzz_1e21_V_per_m2": 5.04, "asymmetry": 0.98, "isotope": "17O", "quadrupole_coupling_size_MHz": 3.12, "highest_NQR_line_MHz": 0.828}, "O3": {"Vzz_1e21_V_per_m2": 3.94, "asymmetry": 0.64, "isotope": "17O", "quadrupole_coupling_size_MHz": 2.44, "highest_NQR_line_MHz": 0.686}}}, "structure": {"cell": {"a": 7.279, "c": 18.022}, "sites": [["Bi", "9d", 0.5, 0, 0.5], ["Cm", "3a", 0, 0, 0], ["Ru", "3b", 0, 0, 0.5], ["Ru", "9e", 0.5, 0, 0], ["O", "6c", 0, 0, 0.124], ["O", "18h", 0.1356, 0.8644, 0.6938], ["O", "18h", 0.1349, 0.8651, 0.4426]], "relaxed_in": "r²SCAN", "starting_structure": "a guess, made by putting other elements into another crystal's structure, with its cell estimated from like compounds, by learned potentials and a fit to DFT's volumes"}, "ground_state": {"method": "r²SCAN", "program": "dft", "energy_above_hull_meV_per_atom": 8, "magnetic_order": "ferrimagnetic", "kind_of_order_is_decided_in_this_method": false}, "notes_on_the_results": {"notes": ["In 10²¹ V/m², Vzz comes out as −55.3 (asymmetry 0.16) at Cm. That isn't given as a value, since the f shell may be partly filled, and this calculation can't be relied on for which of its orbitals are filled.", "By Löwdin's projections, Bi's p orbital along the axis of Vzz holds 0.51 electrons, and the two across it 0.54 each on average. These counts move charge from anions to cations, so they compare only between sites with like neighbours, and to about 0.03 electron. In our tests an imbalance of under 0.2 electron followed the gradient poorly.", "At Ru1, Ru2, O1, O2 and O3, a coarser mesh of k-points may change the gradient by up to a quarter, or by 0.04 × 10²¹ V/m² where it is small.", "The gradients are those of the magnetic state, whose order, uneven filling of the orbitals or slight distortion can give a site a gradient or an asymmetry that the structure's symmetry forbids. Where it makes a site's atoms differ, the largest is given. Vzz runs from −11.8 to −10.1 at Bi, from −11.3 to −8.8 at Ru2, from +4.70 to +5.04 at O2 and from +3.82 to +3.94 at O3. An NQR line leaves out the hyperfine field of that order, which would split it.", "Where the asymmetry is near 1, Vzz's sign and axis say little.", "The remaining notes are on the crystal's structure and ground state.", "The magnetic order is undecided, since the lowest states are too close to rank with confidence.", "In its magnetic order, a distortion shifts atoms by up to 0.02 Å, which is averaged out in the structure that is given."]}, "run_times": {"this_property": ["r²SCAN single point with electric field gradients, 2 runs (22 atoms, spin-polarised, 800 eV cutoff): 4.6 min (7×7×7 k-mesh) and 17 min (9×9×9 k-mesh) on 16 vCPUs (Intel Xeon).", "r²SCAN single point (22 atoms, 7×7×7 k-mesh, spin-polarised): 86 s on 16 vCPUs (AMD EPYC).", "Together these used 6.3 vCPU-hours."]}}